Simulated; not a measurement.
{"material": "Pnma PdSi(011) on P2₁/m NbSe₃(10-2)", "family": "joints between two conductors", "design": {"substrate": "NbSe3", "film": "PdSi", "fit": 1}, "method": "One abrupt interface between two stoichiometric slabs in vacuum, at 0 K, with the film strained to the substrate. Indices are on the axes of each space group's standard setting. Each crystal was relaxed beforehand in r²SCAN+rVV10 in VASP. The learned potential PET-MAD ranked its faces and endings, and with D3 chose the arrangement, and but for magnetic metals and some other magnets set the film's thinning and inner displacements and each slab's far face, which DFT holds as they are. r²SCAN+rVV10 in our DFT code (PAW, 480 eV, dipole correction) relaxed up to 6 Å on each side of the interface, and the same atoms of each slab alone, for up to three pairs of endings. The values are those of the pair with the highest work of separation less the cost of its two cuts, which is the potential's less what the bare slabs gain in DFT.", "check_against_measurements": {"summary": "The works were compared with published values for 30 pairs. The 6 pairs of solid elements, whose values rest on estimated surface energies, were 0.27 J/m² off (root mean square), but the 24 of a metal on a carbide, nitride or boride, mostly measured as liquid drops and then raised by 28% (the median by which the solid metals' calculated surface energies exceed their liquids' measured surface tensions), were 1.3 J/m² too high on average, and their differences hardly beat predicting none (1.15 against 1.26 J/m²). The work functions of 41 faces, nearly all of elements, were 0.31 eV off, and 0.11 eV too low on average. Works between other compounds, and the distance, are unchecked. About a fifth of the library was added after this comparison: most of its magnets, ordered alloys and semimetals, every crystal of over 24 atoms, and those with Pr, Nd or a noble gas.", "properties": {"work of separation": {"bar": "missed, with an error in a change of 1.18 J/m², against a bar of 0.45 and 1.44 for predicting no change", "least_change_taken_as_resolved": "1.45 J/m²"}, "contact potential": {"bar": "missed, with an error in a change of 0.41 eV, against a bar of 0.30 and 0.82 for predicting no change", "least_change_taken_as_resolved": "0.45 eV"}}}, "warnings": ["Nothing tests whether the two crystals would react, or whether this interface could be grown. Other faces, endings or oxygen contents can give very different values."], "caution": "Some of these results are doubtful; see the notes after them.", "substrate": {"formula": "NbSe3", "space_group": "P2_1/m", "lattice_lengths_A": [10.082, 3.496, 15.575], "face": "(10-2)", "cells_in_the_ending": 1, "outer_planes_before_relaxing": "Se, Se at 0.9 Å, Se₂ at 1.4 Å, Nb₂Se₂ at 2.0 Å", "bare_work_function_eV": 4.84}, "film": {"formula": "PdSi", "space_group": "Pnma", "lattice_lengths_A": [5.599, 3.411, 6.148], "face": "(011)", "cells_in_the_ending": 1, "outer_planes_before_relaxing": "Si₂, Pd₂ at 0.8 Å, Pd₂ at 1.1 Å, Si₂ at 1.9 Å", "note": "The lattice lengths are the unstrained crystal's, and the bare levels the strained film's.", "bare_work_function_eV": 4.97}, "fit": "4 cells of PdSi(011) on 2 of NbSe₃(10-2), with [01-1] along [010], in 149.1 Å² and 224 atoms; the film is strained by −0.5% and −4.8% in the plane and +3.0% along its normal", "values": {"work_of_separation_J_per_m2": 0.79, "shortest_distance_across_A": 2.29, "contact_potential_eV": 0.13}, "standard_errors": {}, "definitions": {"work_of_separation_J_per_m2": "The energy to part the interface into two relaxed slabs, with the film still strained.", "shortest_distance_across_A": "The shortest distance between an atom of the substrate and one of the film.", "contact_potential_eV": "The film's work function less the substrate's, on the bare faces that join."}, "search": ["the learned potential PET-MAD, with D3's dispersion, relaxed 32 placings, and has a work of separation of 0.88 J/m² for this one", "NbSe₃ ends, before relaxing and in one cell of its face, in Se, Se at 0.9 Å, Se₂ at 1.4 Å, Nb₂Se₂ at 2.0 Å", "PdSi ends, before relaxing and in one cell of its face, in Si₂, Pd₂ at 0.8 Å, Pd₂ at 1.1 Å, Si₂ at 1.9 Å"], "other_endings": [], "bonding": "shortest distance across 2.29 Å (Si–Se, the film's atom first); contacts within 1.17 times their covalent radii and 0.7 Å of both atoms' shortest: Si–Se 5.4 per nm² at 2.29–2.49 Å, Pd–Se 1.3 per nm² at 2.66–2.85 Å", "structure": {"cell_A": [[6.992, 0.0, 0.0], [0.0, 21.319, 0.0], [0.0, 0.0, 40.32]], "symbols": "Se Se Se Se Se Nb Nb Se Se Nb Se Se Se Se Nb Se Se Nb Nb Se Se Se Se Se Se Se Se Se Se Nb Nb Se Se Nb Se Se Se Se Nb Se Se Nb Nb Se Se Se Se Se Se Se Se Se Se Nb Nb Se Se Nb Se Se Se Se Nb Se Se Nb Nb Se Se Se Se Se Se Se Se Se Se Nb Nb Se Se Nb Se Se Se Se Nb Se Se Nb Nb Se Se Se Se Se Si Si Pd Pd Pd Pd Si Si Si Si Pd Pd Pd Pd Si Si Si Si Pd Pd Pd Pd Si Si Si Si Pd Pd Pd Pd Si Si Si Si Pd Pd Pd Pd Si Si Si Si Pd Pd Pd Pd Si Si Si Si Pd Pd Pd Pd Si Si Si Si Pd Pd Pd Pd Si Si Si Si Pd Pd Pd Pd Si Si Si Si Pd Pd Pd Pd Si Si Si Si Pd Pd Pd Pd Si Si Si Si Pd Pd Pd Pd Si Si Si Si Pd Pd Pd Pd Si Si Si Si Pd Pd Pd Pd Si Si Si Si Pd Pd Pd Pd Si Si Si Si Pd Pd Pd Pd Si Si", "substrate_atoms": 96, "positions_from_the_learned_potential_A": [[2.62, 4.62, 6.98], [2.62, 2.31, 7.79], [2.63, 9.42, 8.3], [2.62, 12.97, 8.31], [0.87, 6.75, 8.81], [0.87, 4.01, 8.86], [0.87, 11.13, 9.1], [2.62, 21.1, 9.05], [2.62, 18.53, 10.43], [2.62, 7.65, 10.6], [2.63, 12.45, 10.6], [2.62, 4.8, 10.67], [0.87, 2.08, 10.79], [0.87, 15.77, 10.79], [0.87, 20.49, 10.88], [0.88, 9.58, 11.22], [0.87, 7.01, 12.46], [2.62, 16.75, 12.51], [2.62, 2.87, 12.61], [2.62, 0.11, 12.64], [0.87, 14.8, 12.96], [0.87, 18.61, 13.15], [0.87, 4.59, 13.63], [2.62, 11.8, 13.92], [0.87, 2.27, 14.48], [2.62, 9.48, 14.78], [2.62, 16.78, 15.26], [2.62, 20.58, 15.44], [0.86, 13.93, 16.04], [0.88, 11.16, 15.85], [0.87, 18.64, 15.89], [2.66, 6.85, 15.49], [2.62, 4.19, 17.25], [2.56, 14.91, 17.81], [2.62, 19.6, 17.61], [2.62, 11.77, 17.77], [0.9, 9.01, 17.56], [0.89, 1.5, 17.61], [0.91, 6.14, 17.22], [0.86, 16.92, 18.02], [0.84, 14.46, 19.75], [2.54, 2.11, 19.42], [2.64, 9.45, 19.47], [2.62, 6.73, 19.08], [0.87, 0.25, 20.32], [0.9, 3.69, 20.7], [0.88, 11.26, 20.44], [0.94, 8.19, 21.11], [6.12, 4.62, 6.98], [6.12, 2.31, 7.79], [6.12, 9.42, 8.3], [6.12, 12.97, 8.31], [4.37, 6.75, 8.81], [4.37, 4.01, 8.86], [4.37, 11.13, 9.1], [6.12, 21.1, 9.05], [6.12, 18.53, 10.43], [6.12, 7.65, 10.6], [6.12, 12.45, 10.6], [6.12, 4.8, 10.67], [4.37, 2.08, 10.79], [4.37, 15.77, 10.79], [4.37, 20.49, 10.88], [4.37, 9.58, 11.22], [4.37, 7.01, 12.46], [6.12, 16.75, 12.51], [6.12, 2.87, 12.61], [6.12, 0.11, 12.64], [4.37, 14.8, 12.96], [4.37, 18.61, 13.15], [4.37, 4.59, 13.63], [6.12, 11.8, 13.92], [4.37, 2.27, 14.48], [6.12, 9.48, 14.78], [6.12, 16.78, 15.26], [6.12, 20.58, 15.44], [4.35, 13.93, 16.07], [4.37, 11.16, 15.86], [4.37, 18.63, 15.9], [6.13, 6.85, 15.49], [6.17, 4.18, 17.27], [6.15, 14.91, 17.8], [6.11, 19.6, 17.61], [6.11, 11.77, 17.77], [4.39, 8.99, 17.58], [4.38, 1.5, 17.73], [4.4, 6.13, 17.25], [4.36, 16.88, 18.03], [4.34, 14.32, 19.72], [6.22, 2.11, 19.42], [6.16, 9.46, 19.47], [6.18, 6.74, 19.09], [4.37, 0.42, 20.51], [4.37, 3.9, 20.23], [4.39, 11.18, 20.55], [4.47, 8.1, 21.02], [2.85, 17.72, 33.34], [6.35, 18.69, 33.34], [4.98, 16.86, 32.55], [1.48, 14.22, 32.56], [0.79, 16.93, 32.26], [4.29, 19.48, 32.26], [2.88, 15.95, 31.54], [6.37, 15.13, 31.54], [4.41, 17.8, 30.43], [0.91, 18.61, 30.43], [6.51, 16.83, 29.61], [3.02, 14.25, 29.61], [2.37, 16.9, 29.24], [5.87, 19.51, 29.24], [4.47, 15.96, 28.44], [0.98, 15.12, 28.44], [6.06, 17.76, 27.37], [2.56, 18.6, 27.38], [1.16, 16.83, 26.55], [4.66, 14.27, 26.52], [4.01, 16.91, 26.18], [0.52, 19.47, 26.2], [6.11, 15.97, 25.29], [2.6, 15.2, 25.27], [0.67, 17.73, 24.18], [4.17, 18.49, 24.22], [2.73, 16.78, 23.28], [6.22, 14.28, 23.45], [5.62, 16.88, 23.06], [2.08, 19.5, 23.32], [0.68, 15.86, 22.12], [4.22, 15.1, 22.13], [2.85, 12.39, 33.34], [6.35, 13.36, 33.34], [4.98, 11.53, 32.55], [1.48, 8.89, 32.56], [0.79, 11.6, 32.26], [4.29, 14.15, 32.26], [2.88, 10.62, 31.54], [6.37, 9.8, 31.54], [4.41, 12.47, 30.43], [0.91, 13.28, 30.43], [6.51, 11.5, 29.61], [3.02, 8.92, 29.61], [2.37, 11.57, 29.24], [5.87, 14.18, 29.24], [4.47, 10.63, 28.44], [0.98, 9.79, 28.44], [6.06, 12.51, 27.39], [2.57, 13.35, 27.37], [1.18, 11.55, 26.57], [4.67, 8.9, 26.6], [4.01, 11.6, 26.27], [0.52, 14.21, 26.18], [6.12, 10.67, 25.54], [2.62, 9.79, 25.51], [0.65, 12.58, 24.31], [4.12, 13.39, 24.22], [2.72, 11.49, 23.73], [6.19, 8.97, 23.78], [5.53, 11.59, 23.42], [2.07, 14.17, 23.13], [0.67, 10.7, 22.66], [4.16, 9.83, 22.52], [2.85, 7.06, 33.34], [6.35, 8.03, 33.34], [4.98, 6.2, 32.55], [1.48, 3.56, 32.56], [0.79, 6.27, 32.26], [4.29, 8.82, 32.26], [2.88, 5.29, 31.54], [6.37, 4.47, 31.54], [4.41, 7.14, 30.43], [0.91, 7.95, 30.43], [6.51, 6.17, 29.61], [3.02, 3.59, 29.61], [2.37, 6.24, 29.24], [5.87, 8.85, 29.24], [4.47, 5.3, 28.44], [0.98, 4.46, 28.44], [6.03, 7.1, 27.41], [2.56, 7.96, 27.41], [1.16, 6.18, 26.62], [4.65, 3.58, 26.56], [3.98, 6.24, 26.24], [0.51, 8.85, 26.29], [6.1, 5.33, 25.43], [2.58, 4.46, 25.41], [0.61, 7.13, 24.4], [4.1, 7.91, 24.39], [2.7, 6.14, 23.55], [6.21, 3.64, 23.69], [5.54, 6.27, 23.23], [2.02, 8.87, 23.38], [0.65, 5.42, 22.41], [4.19, 4.41, 22.49], [2.85, 1.73, 33.34], [6.35, 2.7, 33.34], [4.98, 0.87, 32.55], [1.48, 19.55, 32.56], [0.79, 0.94, 32.26], [4.29, 3.49, 32.26], [2.88, 21.28, 31.54], [6.37, 20.46, 31.54], [4.41, 1.81, 30.43], [0.91, 2.62, 30.43], [6.51, 0.84, 29.61], [3.02, 19.58, 29.61], [2.37, 0.91, 29.24], [5.87, 3.52, 29.24], [4.47, 21.29, 28.44], [0.98, 20.45, 28.44], [6.05, 1.79, 27.39], [2.55, 2.63, 27.39], [1.17, 0.84, 26.55], [4.67, 19.54, 26.54], [4.01, 0.91, 26.26], [0.5, 3.51, 26.26], [6.1, 21.25, 25.43], [2.64, 20.41, 25.46], [0.62, 1.84, 24.33], [4.1, 2.66, 24.31], [2.72, 0.82, 23.73], [6.22, 19.6, 23.53], [5.53, 0.94, 23.35], [2.01, 3.53, 23.24], [0.69, 21.31, 22.6], [4.16, 20.47, 22.54]], "relaxed_positions_A": [[2.62, 4.62, 6.98], [2.62, 2.31, 7.79], [2.63, 9.42, 8.3], [2.62, 12.97, 8.31], [0.87, 6.75, 8.81], [0.87, 4.01, 8.86], [0.87, 11.13, 9.1], [2.62, 21.1, 9.05], [2.62, 18.53, 10.43], [2.62, 7.65, 10.6], [2.63, 12.45, 10.6], [2.62, 4.8, 10.67], [0.87, 2.08, 10.79], [0.87, 15.77, 10.79], [0.87, 20.49, 10.88], [0.88, 9.58, 11.22], [0.87, 7.01, 12.46], [2.62, 16.75, 12.51], [2.62, 2.87, 12.61], [2.62, 0.11, 12.64], [0.87, 14.8, 12.96], [0.87, 18.61, 13.15], [0.87, 4.59, 13.63], [2.62, 11.8, 13.92], [0.87, 2.27, 14.48], [2.62, 9.48, 14.78], [2.62, 16.78, 15.26], [2.62, 20.58, 15.44], [0.87, 13.94, 16.04], [0.88, 11.14, 15.85], [0.87, 18.66, 15.91], [2.66, 6.86, 15.51], [2.63, 4.16, 17.27], [2.6, 14.98, 17.78], [2.62, 19.62, 17.63], [2.62, 11.72, 17.78], [0.9, 8.97, 17.56], [0.89, 1.47, 17.62], [0.91, 6.11, 17.26], [0.87, 16.97, 18.03], [0.85, 14.48, 19.68], [2.51, 2.08, 19.44], [2.64, 9.44, 19.5], [2.63, 6.74, 19.1], [0.85, 0.22, 20.39], [0.92, 3.71, 20.66], [0.86, 11.25, 20.47], [0.95, 8.18, 21.13], [6.12, 4.62, 6.98], [6.12, 2.31, 7.79], [6.12, 9.42, 8.3], [6.12, 12.97, 8.31], [4.37, 6.75, 8.81], [4.37, 4.01, 8.86], [4.37, 11.13, 9.1], [6.12, 21.1, 9.05], [6.12, 18.53, 10.43], [6.12, 7.65, 10.6], [6.12, 12.45, 10.6], [6.12, 4.8, 10.67], [4.37, 2.08, 10.79], [4.37, 15.77, 10.79], [4.37, 20.49, 10.88], [4.37, 9.58, 11.22], [4.37, 7.01, 12.46], [6.12, 16.75, 12.51], [6.12, 2.87, 12.61], [6.12, 0.11, 12.64], [4.37, 14.8, 12.96], [4.37, 18.61, 13.15], [4.37, 4.59, 13.63], [6.12, 11.8, 13.92], [4.37, 2.27, 14.48], [6.12, 9.48, 14.78], [6.12, 16.78, 15.26], [6.12, 20.58, 15.44], [4.36, 13.93, 16.06], [4.37, 11.14, 15.85], [4.37, 18.65, 15.92], [6.13, 6.86, 15.51], [6.16, 4.16, 17.28], [6.13, 14.97, 17.75], [6.12, 19.62, 17.63], [6.11, 11.73, 17.77], [4.39, 8.96, 17.58], [4.39, 1.49, 17.74], [4.4, 6.11, 17.27], [4.37, 16.94, 18.05], [4.34, 14.38, 19.74], [6.24, 2.08, 19.45], [6.16, 9.44, 19.5], [6.18, 6.73, 19.1], [4.33, 0.26, 20.39], [4.37, 3.88, 20.24], [4.4, 11.17, 20.57], [4.47, 8.09, 21.05], [2.78, 17.76, 33.44], [6.27, 18.73, 33.44], [4.9, 16.9, 32.65], [1.4, 14.26, 32.65], [0.71, 16.97, 32.35], [4.21, 19.52, 32.36], [2.81, 15.98, 31.64], [6.3, 15.17, 31.63], [4.34, 17.84, 30.53], [0.84, 18.64, 30.53], [6.44, 16.87, 29.71], [2.94, 14.29, 29.71], [2.3, 16.94, 29.34], [5.8, 19.55, 29.33], [4.4, 15.99, 28.53], [0.9, 15.16, 28.53], [6.02, 17.79, 27.43], [2.54, 18.6, 27.45], [1.11, 16.86, 26.58], [4.61, 14.31, 26.55], [3.99, 16.94, 26.24], [0.5, 19.5, 26.29], [6.08, 15.98, 25.3], [2.55, 15.25, 25.28], [0.67, 17.74, 24.15], [4.17, 18.49, 24.2], [2.74, 16.83, 23.21], [6.23, 14.31, 23.41], [5.6, 16.89, 23.04], [2.1, 19.53, 23.38], [0.65, 15.91, 22.08], [4.21, 15.15, 22.1], [2.78, 12.43, 33.44], [6.27, 13.4, 33.44], [4.9, 11.57, 32.65], [1.4, 8.93, 32.65], [0.71, 11.64, 32.35], [4.21, 14.19, 32.36], [2.81, 10.65, 31.64], [6.3, 9.84, 31.63], [4.34, 12.51, 30.53], [0.84, 13.31, 30.53], [6.44, 11.54, 29.71], [2.94, 8.96, 29.71], [2.3, 11.61, 29.34], [5.8, 14.22, 29.33], [4.4, 10.66, 28.53], [0.9, 9.83, 28.53], [6.03, 12.57, 27.46], [2.53, 13.38, 27.43], [1.13, 11.59, 26.61], [4.61, 8.95, 26.66], [3.99, 11.65, 26.35], [0.49, 14.24, 26.26], [6.07, 10.68, 25.58], [2.58, 9.86, 25.56], [0.7, 12.67, 24.31], [4.13, 13.43, 24.21], [2.76, 11.54, 23.74], [6.23, 9.01, 23.8], [5.56, 11.63, 23.46], [2.09, 14.24, 23.08], [0.7, 10.74, 22.72], [4.2, 9.83, 22.58], [2.78, 7.1, 33.44], [6.27, 8.07, 33.44], [4.9, 6.24, 32.65], [1.4, 3.6, 32.65], [0.71, 6.31, 32.35], [4.21, 8.86, 32.36], [2.81, 5.32, 31.64], [6.3, 4.51, 31.63], [4.34, 7.18, 30.53], [0.84, 7.98, 30.53], [6.44, 6.21, 29.71], [2.94, 3.63, 29.71], [2.3, 6.28, 29.34], [5.8, 8.89, 29.33], [4.4, 5.33, 28.53], [0.9, 4.5, 28.53], [6.0, 7.16, 27.48], [2.53, 7.98, 27.49], [1.11, 6.21, 26.67], [4.6, 3.61, 26.59], [3.95, 6.28, 26.33], [0.48, 8.88, 26.37], [6.06, 5.35, 25.46], [2.55, 4.52, 25.45], [0.64, 7.17, 24.42], [4.15, 7.94, 24.42], [2.73, 6.19, 23.59], [6.25, 3.69, 23.65], [5.56, 6.29, 23.25], [2.04, 8.91, 23.44], [0.68, 5.46, 22.42], [4.21, 4.45, 22.48], [2.78, 1.77, 33.44], [6.27, 2.74, 33.44], [4.9, 0.91, 32.65], [1.4, 19.59, 32.65], [0.71, 0.98, 32.35], [4.21, 3.53, 32.36], [2.81, 21.31, 31.64], [6.3, 20.5, 31.63], [4.34, 1.85, 30.53], [0.84, 2.65, 30.53], [6.44, 0.88, 29.71], [2.94, 19.62, 29.71], [2.3, 0.95, 29.34], [5.8, 3.56, 29.33], [4.4, 21.32, 28.53], [0.9, 20.49, 28.53], [6.03, 1.84, 27.46], [2.52, 2.66, 27.46], [1.13, 0.87, 26.6], [4.64, 19.57, 26.58], [3.99, 0.94, 26.35], [0.47, 3.55, 26.32], [6.07, 21.25, 25.5], [2.6, 20.45, 25.53], [0.66, 1.9, 24.34], [4.14, 2.69, 24.3], [2.74, 0.86, 23.77], [6.22, 19.61, 23.57], [5.56, 0.95, 23.41], [2.04, 3.59, 23.27], [0.71, 21.34, 22.67], [4.15, 20.55, 22.55]], "largest_force_eV_per_A": 0.067}, "notes_on_the_results": {"warnings": ["The joined cell has rearranged, moving an atom of Se in NbSe₃ by 1.5 Å, and another search could end elsewhere."]}, "run_times": ["structure search with the learned potential PET-MAD and D3 (224 atoms): 666 s on 16 vCPUs (AMD EPYC).", "r²SCAN+rVV10 relaxation of a slab in our DFT code, 3 runs (96 to 224 atoms): 322 to 1,792 s each on 16 vCPUs (Intel Xeon).", "r²SCAN+rVV10 single point of a slab in our DFT code (224 atoms): 402 s on 60 vCPUs (AMD EPYC).", "r²SCAN+rVV10 single point of a slab in our DFT code, 2 runs (96 to 128 atoms): 163 to 319 s each on 16 vCPUs (AMD EPYC, Intel Xeon)."]}